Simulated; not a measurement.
{"formula": "KNaC2", "space_group": "Pnma", "property": "electric field gradients and quadrupole couplings", "method": {"name": "r²SCAN", "program": "dft", "known_error": "In our tests on 74 crystals, 83 quadrupole couplings of various elements lay typically 10% from the measured ones, and within 25% four times in five, though small ones can be far off."}, "notes": ["The gradients are for atoms at rest. Vzz is the tensor's principal value of largest size. A coupling is the size of eQVzz/h, for the isotope's tabulated quadrupole moment Q (Stone, IAEA, INDC(NDS)-0833, 2021).", "The remaining notes are on the crystal's structure and ground state.", "The gap in r²SCAN is typically 20 to 30% too narrow, by our tests."], "values": {"sites": {"K": {"Vzz_1e21_V_per_m2": -1.14, "asymmetry": 0.07, "isotope": "39K", "quadrupole_coupling_size_MHz": 1.67, "highest_NQR_line_MHz": 0.834}, "Na": {"Vzz_1e21_V_per_m2": -0.42, "asymmetry": 0.23, "Vzz_axis": "at 66° to its shortest bond (to C)", "isotope": "23Na", "quadrupole_coupling_size_MHz": 1.06, "highest_NQR_line_MHz": 0.533}, "C": {"Vzz_1e21_V_per_m2": -6.69, "asymmetry": 0.02}}}, "structure": {"cell": {"a": 7.358, "b": 5.472, "c": 7.597}, "sites": [["K", "4c", 0.0033, 0.25, 0.1918], ["Na", "4c", 0.1406, 0.25, 0.5987], ["C", "8d", 0.2155, 0.6352, 0.4112]], "relaxed_in": "r²SCAN", "starting_structure": "a calculated one from the Materials Cloud three-dimensional crystals database, as copied in the data set Massive Atomic Diversity"}, "ground_state": {"method": "r²SCAN", "program": "dft", "energy_above_hull_meV_per_atom": 133, "magnetic_order": "none"}, "run_times": {"this_property": ["r²SCAN single point with electric field gradients (16 atoms, 128 k-points): 9 s on 4 vCPUs (AMD EPYC)."]}}